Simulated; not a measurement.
{"formula": "Sc5Mg", "space_group": "Cm", "property": "Bader charges", "method": {"name": "r²SCAN, with Bader's analysis of the density", "program": "our DFT code", "known_error": "In our tests on over 100 crystals, our DFT code's and VASP's mean charges of an element differed by 0.01 e in the median, and by about 0.3 e at most, in perchlorates, where our DFT code's match a calculation with all the electrons."}, "notes": ["A Bader charge is not an oxidation state: in a salt it's usually smaller, and in an alloy it also counts how the atoms share the space.", "Our own script averages the atoms' charges, and gives any maximum of the density on a bond between two like atoms of a non-metal or metalloid to those atoms.", "Electrons between the atoms, as in an electride, count as an atom's unless the density has a maximum there.", "The remaining notes are on the crystal's structure and ground state.", "r²SCAN can give a metal moments that are too large, or that the real one lacks, and can choose the wrong order."], "caution": "Some of these results are doubtful; see the notes after them.", "values": {"mean_charges_e": {"Sc": null, "Mg": null}, "mean_basin_volumes_Å3": {"Sc": 22.5, "Mg": 23.8}, "electrons_outside_the_atoms_per_formula_unit": null}, "structure": {"cell": {"a": 12.002, "b": 3.274, "c": 7.758, "beta": 104.76}, "sites": [["Sc", "2a", 0, 0, 0], ["Sc", "2a", 0.048, 0, 0.6079], ["Sc", "2a", 0.3314, 0, 0.6648], ["Sc", "2a", 0.3833, 0, 0.2751], ["Sc", "2a", 0.6565, 0, 0.3368], ["Mg", "2a", 0.7223, 0, 0.9469]], "relaxed_in": "r²SCAN", "starting_structure": "a calculated one from the Alexandria database"}, "ground_state": {"method": "r²SCAN", "program": "our DFT code", "energy_above_hull_meV_per_atom": 29, "magnetic_order": "antiferromagnetic", "kind_of_order_is_decided_in_this_method": false}, "notes_on_the_results": {"notes": ["The density has maxima away from the nuclei, whose 1.37 electrons per formula unit belong to no atom.", "Some are so faint that a small change of the density could remove them. Sc has +0.32 e with them and about +0.11 without and Mg has −0.23 e with them and about −0.57 without, so these charges are not settled.", "The basins leave out 8% of the cell, where the density is under 0.001 electrons per bohr³ or belongs to no atom.", "The remaining notes are on the crystal's structure and ground state.", "The magnetic order is undecided, since the lowest states are too close to rank with confidence."]}, "run_times": {"this_property": ["Our DFT code, r²SCAN single point with Bader charges (12 atoms, 375 k-points, spin-polarised): 2.9 min on 16 vCPUs (AMD EPYC)."]}}